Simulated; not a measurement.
{"film": "amorphous In–Ga–Zn oxide (In:Ga:Zn = 1:2:1)", "defect": "one added H", "method": "Plane-wave PAW DFT in VASP 6.6.1, with the potentials In_d, Ga_d_GW, Zn, O and H, at 450 eV, in a periodic amorphous cell of about 72 metal atoms, made self-consistent at the one k-point (¼, ¼, ¼). Each run begins with a rough one in PBEsol, which in a charged cell gives a BRMIX warning, as it starts from neutral atoms. Every run is a single point at a structure that r²SCAN relaxed in our DFT code, in a cell that a learned potential had quenched. A defect's structure is a minimum from a search about one site. It needn't be the lowest there, nor its charge the stable one. The cell has one defect for about 100 O, and a uniform background cancels any charge. Its O are matched to the perfect film's by the least movement, which also names any vacant site, and a distance from the defect is from the nearest of that site and its H. r²SCAN and LAK are meta-GGAs, and HSE06 is a screened hybrid. A hyperfine coupling, as ESR or ENDOR sees it, is between the cell's one unpaired electron and a nucleus, with the atoms at rest, scalar relativity and no spin–orbit coupling. It has an isotropic (Fermi contact) part and a dipolar one, and its principal values include both. The core's polarisation is included for O, and left out for the metals. The nuclear g-factors are 5.586 for ¹H, −0.758 for ¹⁷O, 1.231 for ¹¹⁵In, 1.344 for ⁶⁹Ga and 0.350 for ⁶⁷Zn, from PySCF's table. An atom's spin is that within its own sphere, so the atoms' spins add up to less than one, and H's small sphere holds only about 37% of a neutral H atom's. The spread is the share of the atoms over which the spin lies, by the participation ratio of their spins' sizes. The pattern's standard deviation is that in field of all the ESR lines together, resolved splittings included, from the couplings of all the cell's In, Ga and H, taken as those isotopes, over all directions, at a g of 2 and in a much greater field. It isn't one line's width, and where one nucleus gives most of it, ESR may see separate lines. In, Ga and Zn count as bonded to O within 2.65, 2.35 and 2.5 Å, and to H within 2.45, 2.2 and 2.25, and H to O within 1.3. Sites with no such form, which can be most of them, give no value. Two sites that lead to one form count once, and a quantity is over those that have it in all its methods.", "film's_making": "The film is modelled by 8 cubic, periodic and stoichiometric cells of 171 atoms, with no surface and no hydrogen of their own. A learned potential cooled each from a melt, at 10 K/ps from 1,900 to 700 K, at no pressure. r²SCAN relaxed the cells to zero pressure, though a cube keeps a shear stress of about 1 GPa, and aged them: it put a vacancy (neutral, and +2) or a proton at each O, or a hydride beside each metal atom, relaxed, undid that and relaxed again, and kept any form that was over 0.04 eV lower with no O–O or metal–metal bond. A wider search can still find lower ones. A sputtered or ALD film isn't made so, and its structure may differ.", "known_errors": "Such a form is almost never the stable one, and many sites have none. Of about 2,100, 99% lay over the mean of the two neighbouring charges in HSE06, and a neutral H atom by 1.7 to 3.2 eV. In eight small radicals in r²SCAN, each element's largest principal values were on average within 3% of those of PySCF with all electrons. In another, whose spin lies in a p orbital of O, r²SCAN's isotropic part there was 50% too large, and HSE06's 4%. At a Zn with spin in its d shell, the core's term that is left out can exceed the isotropic coupling. In six defects' cells in r²SCAN, four k-points moved the largest isotropic coupling by at most 3%, though in three the gap closed, so a larger cell, which wasn't tried, might not hold the electron so. LAK's and HSE06's values are at r²SCAN's structure, and would differ at their own. No second code has repeated a film.", "lab_check": "Against the largest principal values at ten nuclei, of interstitial Zn in ZnSe, H in CaF₂, muonium in MgO and the radicals ZnH, GaO and InO, HSE06's median miss was 5%, with eight within 30%, which passes our bars of 15% and three quarters. r²SCAN's was 5%, and LAK's 6%. But the only Ga and In among them, in GaO and InO, were 46 and 68% too small in HSE06, 30 and 44% in r²SCAN, and 10 and 12% in LAK. We found no measured coupling of a vacancy, or in a film.", "summary_of": "Hyperfine couplings", "density_g/cm³": 5.66, "cells": 6, "the standard deviation of the whole ESR pattern at charge 0 (with a neutral H atom or a hole on O), in mT": {"values": 9, "how_many_of_those_are_of_a_form_that": {"relaxes to another structure in HSE06, and ionises": 1, "relaxes to another structure in HSE06": 3}, "mean": {"r²SCAN": 19.6, "LAK": 19.6, "HSE06": 20.3}, "standard_deviation": {"r²SCAN": 3.9, "LAK": 3.8, "HSE06": 3.2}, "most": {"r²SCAN": 28.3, "LAK": 27.9, "HSE06": 27.2}}, "¹H's isotropic coupling at an H that isn't a hydroxyl's at charge 0 (with a neutral H atom or a hole on O), in MHz": {"values": 9, "how_many_of_those_are_of_a_form_that": {"relaxes to another structure in HSE06, and ionises": 1, "relaxes to another structure in HSE06": 3}, "mean": {"r²SCAN": 1025, "LAK": 1019, "HSE06": 1072}, "standard_deviation": {"r²SCAN": 142, "LAK": 147, "HSE06": 125}, "most": {"r²SCAN": 1257, "LAK": 1268, "HSE06": 1263}}, "⁶⁷Zn's isotropic coupling at the metal with the most spin at charge 0 (with a neutral H atom or a hole on O), in MHz": {"values": 7, "how_many_of_those_are_of_a_form_that": {"relaxes to another structure in HSE06, and ionises": 1, "relaxes to another structure in HSE06": 3}, "mean": {"r²SCAN": -27, "LAK": -30, "HSE06": -20}, "standard_deviation": {"r²SCAN": 25, "LAK": 25, "HSE06": 28}}}